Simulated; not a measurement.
{"formula": "WRhIr4", "space_group": "Cmmm", "property": "electric field gradients and quadrupole couplings", "method": {"name": "r²SCAN", "program": "dft", "known_error": "These runs use's own PAW data, which differ from the ground state's."}, "notes": ["The gradients are for atoms at rest. Vzz is the tensor's principal value of largest size. A coupling is the size of eQVzz/h, for the isotope's tabulated quadrupole moment Q (Stone, IAEA, INDC(NDS)-0833, 2021). A site's number counts its element's sites in the structure's order.", "Spin–orbit coupling is left out, which can move the gradients at and beside W and Ir. In our tests it moved some heavy elements' by next to nothing, and Bi's in Bi₂Se₃ by over half.", "We haven't compared a gradient at W with measurement, so the known error doesn't cover it."], "caution": "Some of these results are doubtful; see the notes after them.", "values": {"sites": {"W": {"Vzz_1e21_V_per_m2": 8.03, "asymmetry": 0.6}, "Rh": {"Vzz_1e21_V_per_m2": -1.22, "asymmetry": 0.75}, "Ir1": {"Vzz_1e21_V_per_m2": 4.08, "asymmetry": 0.28, "Vzz_axis": "along b", "isotope": "191Ir", "quadrupole_coupling_size_MHz": 80.4, "highest_NQR_line_MHz": 40.7}, "Ir2": {"Vzz_1e21_V_per_m2": 1.44, "asymmetry": 0.99, "isotope": "191Ir", "quadrupole_coupling_size_MHz": 28.5, "highest_NQR_line_MHz": 16.4}}}, "structure": {"cell": {"a": 3.856, "b": 11.497, "c": 3.879}, "sites": [["W", "2a", 0, 0, 0], ["Rh", "2c", 0.5, 0, 0.5], ["Ir", "4i", 0, 0.3405, 0], ["Ir", "4j", 0, 0.1669, 0.5]], "relaxed_in": "r²SCAN", "starting_structure": "a calculated one from the Alexandria database"}, "ground_state": {"method": "r²SCAN", "program": "dft", "energy_above_hull_meV_per_atom": 26, "magnetic_order": "none"}, "notes_on_the_results": {"notes": ["At Ir1, a coarser mesh of k-points changes the gradient by 7%.", "At Ir2, a coarser mesh of k-points changes the gradient by 6%.", "By Löwdin's projections in the DFT code, Ir1's d orbitals hold 7.89 electrons, and dxy + dx²−y² − (dxz + dyz)/2 − dz² is −0.02, with z along the axis of Vzz; Ir2's d orbitals hold 7.88 electrons, and dxy + dx²−y² − (dxz + dyz)/2 − dz² is −0.01, with z along the axis of Vzz. These counts move charge from anions to cations, so they compare only between sites with like neighbours, and to about 0.03 electron. A positive imbalance makes Vzz more positive, but uneven p orbitals, which aren't counted, often outweigh it.", "The gradient at Ir1 and Ir2 is less sure than the known error says.", "At W and Rh, a coarser mesh of k-points may change the gradient by up to a quarter, or by 0.04 × 10²¹ V/m² where it is small.", "Where the asymmetry is near 1, Vzz's sign and axis say little."]}, "run_times": {"this_property": ["r²SCAN single point with electric field gradients (6 atoms, 4,500 k-points): 2.0 min on 4 vCPUs (Intel Xeon).", "r²SCAN single point with electric field gradients on a coarser k-mesh as a check (6 atoms, 2,112 k-points): 61 s on 4 vCPUs (Intel Xeon).", "r²SCAN single point (6 atoms, 972 k-points): 22 s on 4 vCPUs (AMD EPYC).", "Together these used 14 vCPU-minutes."]}}